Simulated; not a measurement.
{"formula": "LiNpBr4", "space_group": "Imma", "property": "magnetic ground state among collinear orders", "method": {"name": "r²SCAN+rVV10", "program": "dft", "known_error": "On compounds of Ce, Yb and the actinides in our tests, it told rightly whether a magnet has a net moment or is an antiferromagnet in 29 of 41, and gave moments to 30 of 43 that have no magnetic order."}, "notes": ["The moments are spins alone, and a site's is that within a sphere whose radius is about 0.4 of its atom's shortest bond.", "The values with spin–orbit coupling rest on a further run, with no atom moved and the spins started along c. All the others leave it out. A small change in an actinide's spin doesn't show that the coupling matters little.", "A partly filled 5f shell has several states in r²SCAN, and a calculation can end in one that is up to 0.1 eV per atom above the lowest, with another gap and another ranking of the magnetic orders.", "The moments on neptunium are the spins alone, without the orbital moment, which opposes the spin and is usually as large or larger. The real moments on neptunium, and their order, may be quite different, or they may vanish.", "r²SCAN puts the filled 5f levels of neptunium too high and the empty ones too low, so the real gap may be much wider than r²SCAN's, as it was by 1.5 to 2 eV in our tests of three dioxides.", "With spin–orbit coupling a gap in r²SCAN+rVV10 is usually too narrow, so it needn't be nearer the real one than the gap without."], "caution": "Some of these results are doubtful; see the notes after them.", "structure": {"cell": {"a": 7.74, "b": 8.741, "c": 11.086}, "sites": [["Li", "4c", 0.25, 0.25, 0.25], ["Np", "4a", 0, 0, 0], ["Br", "8h", 0, 0.0345, 0.2556], ["Br", "8i", 0.2511, 0.25, 0.9942]], "relaxed_in": "r²SCAN+rVV10", "starting_structure": "a calculated one from the Alexandria database"}, "values": {"magnetic_order": "antiferromagnetic", "kind_of_order_is_decided_in_this_method": false, "net_moment_μB_per_formula_unit": 0.0, "site_moments_μB": {"Np": [3.73, -3.73]}, "with_spin_orbit": {"sizes_of_spin_moments_μB": {"Np": 3.61}}, "without_it_on_the_same_k_points": {"sizes_of_spin_moments_μB": {"Np": 3.73}}, "list_of_orders_from_another_structure_or_filling": [{"order": "the ground state's order (spins opposed in all of the Np–Np pairs at 4.37 Å and half at 6.76 Å)", "energy_meV_per_magnetic_atom": -224}, {"order": "spins opposed in half of the Np–Np pairs at 4.37 Å and half at 6.76 Å", "energy_meV_per_magnetic_atom": -224}, {"order": "spins opposed in none of the Np–Np pairs at 4.37 Å and half at 6.76 Å", "energy_meV_per_magnetic_atom": -224}, {"order": "parallel spins", "energy_meV_per_magnetic_atom": 0}]}, "ground_state": {"method": "r²SCAN+rVV10", "program": "dft", "energy_above_hull_meV_per_atom": 69}, "notes_on_the_results": {"notes": ["By their coarse meshes of k-points, the list's energies can be several meV off.", "The runs in the list of orders had another structure, spin state or filling of the orbitals than the ground state, so their energies don't measure the coupling of its spins.", "Spins are opposed in all of the Np–Np pairs at 4.37 Å.", "This is the lowest state found from seven collinear starts. The list's distances and energies, per Np, are from rougher runs with fewer k-points, on the structure relaxed from parallel spins. With the full k-points, and relaxed only where that promised a gain, this state lies 224 meV per Np below parallel spins. Relaxing this order promised next to no gain, so its structure is the one to which the parallel start relaxed. The list leaves out further states, from +0.3 up.", "Its orders lie further apart than couplings of spins could put them, mostly by their fillings of the 5f orbitals, so the order is in doubt."]}}